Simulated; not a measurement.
{"material": "amorphous In₅₁Sn₄₉ oxide", "family": "amorphous oxide semiconductors", "design": {"base": "In", "second": "Sn", "second_percent": 49, "third": null, "third_percent": 0, "fourth": null, "fourth_percent": 0}, "nominal_atomic_percent": {"In": 18.58, "O": 63.57, "Sn": 17.85}, "method": "One cell of this glass, which learned potentials quenched from the melt and DFT then relaxed. One cell's values scatter about the glass's. Springs kept the hot anions from pairing. So fast a quench leaves more disorder than a real glass has, and the composition may really crystallise or unmix. VASP then calculated the cells in r²SCAN+rVV10 at one k-point, without spin. A cell counts as relaxed if no force is over 0.15 eV/Å. A learned potential proposes how the ions follow a strain or a field, and directions in which it slides are pinned. That can leave one cell's modulus a fifth too high. The moduli are Voigt's averages, an upper bound. Neighbours are counted within 1.32 times the cation's usual distance to its three nearest anions, and their means are over the cations. The mean bond length averages each kind of bond's median. The formation energy is from the elements' crystals and molecules, whose runs had their own cutoff and k-meshes, with no correction. The electrons' responses are plain r²SCAN's. ε∞ is from our DFT code, by perturbation theory on a 3×3×3 mesh, with the cells as VASP had relaxed them. The ions' part of κ is VASP's, with Born charges from a finite field at one k-point. The spectrum is VASP's, of independent electrons on a 3×3×3 mesh, with the empty bands raised by HSE06's shift. Tauc's line is fitted where α is 30,000 to 200,000 per cm, and no gap is given where it ends well below the cells' lowest transitions. The index is at 633 nm, from our DFT code's ε∞, with that spectrum's dispersion.", "check_against_measurements": {"summary": "Against measurements on dense films and bulk glasses of oxides and oxynitrides, this method's mean error, and its root-mean-square error in a change, were: density 1% low and 5% (45 cases); Young's modulus 18% low and 21% (29 cases); index 1% high and 3% (34 cases); dielectric constant κ 3% low and 37% (76 cases); Tauc gap 13% low and 23% (31 cases, and 1 with no value). Over amorphous materials of all sorts, they were 1% high and 2% for 50 bond lengths, and 1% high and 13% for 53 coordination numbers. No formation energy or thermal conductivity was compared. Those cases had ε∞ from VASP's finite field at one k-point, so the index and κ with our DFT code's ε∞ haven't been compared with measurements.", "properties": {"density": {"bar": "met", "least_change_taken_as_resolved": "12%"}, "Young's modulus": {"bar": "missed, with an error in a change of 21% (23% among films), against a bar of 11% and 64% for predicting no change", "least_change_taken_as_resolved": "26%"}, "refractive index": {"bar": "missed, with an error in a change of 4.1% among films, against a bar of 3.5% and 19% for predicting no change", "least_change_taken_as_resolved": "7%"}, "dielectric constant κ": {"bar": "missed, with an error in a change of 37% (45% among films), against a bar of 15% and 90% for predicting no change", "least_change_taken_as_resolved": "57%"}, "mean bond length": {"bar": "missed, with an error in a change of 2.7% among films, against a bar of 2% and 22% for predicting no change", "least_change_taken_as_resolved": "4%"}, "mean coordination number": {"bar": "missed, with an error in a change of 13% (15% among films), against a bar of 10% and 69% for predicting no change", "least_change_taken_as_resolved": "17%"}}}, "atoms_in_the_cell": {"In": 18, "O": 63, "Sn": 18}, "density_g_per_cm3": 6.751, "youngs_modulus_gpa": 118.809, "mean_coordination": 5.694, "mean_bond_length_angstrom": 2.106, "formation_energy_ev_per_atom": -1.757, "static_dielectric_constant": 14.456, "refractive_index": 2.194, "bulk_modulus_gpa": 119.908, "shear_modulus_gpa": 44.502, "electronic_dielectric_constant": 4.483, "hse06_gap_between_levels_at_gamma_ev": 1.913, "failures": [], "structure_from_the_learned_potential": {"cubic_cell_side_angstrom": 10.873, "positions_angstrom": {"In": [[7.967, 1.823, 0.599], [0.834, 5.364, 6.279], [3.445, 5.261, 4.502], [0.758, 1.55, 0.668], [4.126, 6.617, 0.93], [8.509, 5.238, 10.031], [3.809, 6.368, 8.305], [9.153, 7.434, 7.042], [1.545, 9.344, 1.318], [6.766, 2.925, 4.157], [5.612, 3.464, 10.276], [7.235, 9.572, 5.199], [1.189, 9.079, 8.024], [3.857, 9.839, 10.031], [1.142, 8.365, 4.817], [4.251, 9.286, 6.949], [6.468, 7.99, 9.165], [6.992, 0.603, 8.183]], "O": [[0.661, 3.523, 3.116], [2.136, 6.087, 0.307], [5.572, 9.884, 8.7], [8.243, 10.872, 1.682], [2.71, 0.273, 0.599], [7.024, 4.452, 6.659], [5.579, 5.092, 0.715], [2.632, 1.029, 5.708], [5.497, 10.616, 5.97], [4.548, 7.624, 9.996], [1.707, 5.699, 8.475], [8.423, 1.838, 7.036], [1.828, 3.369, 0.289], [10.743, 3.835, 7.562], [3.427, 5.148, 2.457], [3.067, 8.096, 2.066], [5.539, 2.069, 8.511], [8.229, 9.942, 7.069], [3.643, 10.549, 3.217], [4.615, 4.604, 8.941], [5.682, 1.816, 0.57], [7.965, 6.643, 8.615], [10.761, 10.506, 0.601], [7.623, 7.553, 5.592], [5.174, 2.551, 5.584], [6.051, 9.497, 3.536], [6.009, 4.922, 4.033], [8.529, 8.663, 2.834], [0.2, 1.816, 5.865], [8.19, 6.253, 0.904], [7.695, 3.393, 10.007], [7.572, 3.536, 2.183], [1.629, 6.36, 4.604], [4.726, 7.039, 4.667], [3.054, 9.107, 5.145], [0.707, 1.868, 9.359], [8.393, 0.427, 9.783], [2.674, 2.951, 7.984], [8.835, 3.157, 4.568], [10.392, 7.924, 0.496], [2.137, 3.819, 5.361], [2.829, 10.61, 8.215], [10.227, 8.346, 8.933], [0.303, 7.67, 6.635], [5.513, 7.42, 7.338], [0.552, 0.768, 2.893], [9.843, 2.617, 1.188], [9.615, 5.572, 6.067], [5.857, 7.409, 2.04], [1.858, 8.677, 10.137], [7.643, 8.744, 10.752], [10.714, 5.467, 1.87], [10.52, 9.863, 4.989], [8.437, 0.316, 4.494], [5.775, 1.328, 3.29], [0.121, 10.782, 7.651], [4.356, 5.169, 6.428], [2.836, 7.97, 7.586], [5.166, 10.04, 0.891], [10.565, 5.188, 10.001], [3.236, 2.154, 3.182], [8.63, 5.752, 3.357], [0.261, 8.593, 2.855]], "Sn": [[9.784, 10.4, 3.107], [1.667, 4.712, 1.753], [6.816, 5.548, 2.243], [0.71, 6.927, 10.048], [9.395, 9.626, 10.324], [1.607, 1.296, 7.527], [8.941, 3.747, 6.543], [1.095, 3.832, 9.213], [4.357, 0.915, 1.769], [4.249, 8.622, 3.569], [4.368, 0.911, 4.708], [1.503, 2.122, 4.305], [9.545, 3.916, 2.774], [4.604, 3.357, 7.315], [6.865, 9.258, 1.699], [9.637, 0.386, 6.206], [9.636, 7.121, 2.183], [6.189, 6.134, 5.819]]}}, "structure_relaxed_by_dft": {"cubic_cell_side_angstrom": 10.863, "positions_angstrom": {"In": [[7.964, 1.822, 0.597], [0.839, 5.366, 6.275], [3.446, 5.25, 4.498], [0.757, 1.551, 0.672], [4.126, 6.611, 0.921], [8.496, 5.233, 10.021], [3.814, 6.36, 8.298], [9.148, 7.44, 7.023], [1.549, 9.346, 1.318], [6.773, 2.9, 4.153], [5.604, 3.457, 10.265], [7.23, 9.558, 5.188], [1.196, 9.066, 8.009], [3.855, 9.822, 10.02], [1.139, 8.349, 4.802], [4.254, 9.281, 6.939], [6.475, 7.996, 9.148], [6.982, 0.604, 8.172]], "O": [[0.66, 3.528, 3.127], [2.133, 6.084, 0.308], [5.57, 9.884, 8.692], [8.221, 0.018, 1.697], [2.701, 0.287, 0.593], [7.018, 4.446, 6.672], [5.579, 5.086, 0.709], [2.625, 1.022, 5.709], [5.499, 10.611, 5.96], [4.558, 7.629, 9.986], [1.711, 5.693, 8.464], [8.403, 1.829, 7.029], [1.823, 3.372, 0.295], [10.733, 3.816, 7.562], [3.44, 5.14, 2.453], [3.059, 8.087, 2.057], [5.534, 2.067, 8.502], [8.225, 9.908, 7.07], [3.624, 10.537, 3.209], [4.601, 4.598, 8.939], [5.673, 1.819, 0.578], [7.972, 6.648, 8.608], [10.74, 10.498, 0.609], [7.625, 7.539, 5.566], [5.167, 2.545, 5.578], [6.039, 9.495, 3.533], [6.013, 4.905, 4.036], [8.518, 8.664, 2.828], [0.194, 1.807, 5.866], [8.184, 6.243, 0.909], [7.689, 3.381, 10.0], [7.567, 3.536, 2.182], [1.619, 6.341, 4.564], [4.728, 7.028, 4.654], [3.051, 9.09, 5.146], [0.7, 1.862, 9.358], [8.387, 0.426, 9.767], [2.674, 2.941, 7.986], [8.843, 3.161, 4.569], [10.369, 7.909, 0.483], [2.138, 3.814, 5.37], [2.829, 10.606, 8.212], [10.218, 8.334, 8.906], [0.317, 7.65, 6.621], [5.524, 7.416, 7.323], [0.543, 0.77, 2.9], [9.836, 2.612, 1.197], [9.608, 5.567, 6.073], [5.854, 7.409, 2.034], [1.856, 8.674, 10.131], [7.64, 8.745, 10.744], [10.707, 5.468, 1.867], [10.498, 9.843, 4.988], [8.422, 0.332, 4.494], [5.763, 1.322, 3.282], [0.114, 10.764, 7.655], [4.355, 5.165, 6.422], [2.846, 7.963, 7.584], [5.152, 10.04, 0.892], [10.554, 5.176, 9.991], [3.219, 2.161, 3.169], [8.629, 5.758, 3.363], [0.257, 8.588, 2.844]], "Sn": [[9.767, 10.396, 3.104], [1.672, 4.713, 1.762], [6.805, 5.545, 2.245], [0.708, 6.919, 10.037], [9.395, 9.615, 10.295], [1.6, 1.29, 7.532], [8.934, 3.74, 6.55], [1.095, 3.83, 9.206], [4.341, 0.924, 1.768], [4.243, 8.61, 3.562], [4.361, 0.906, 4.703], [1.497, 2.123, 4.311], [9.537, 3.924, 2.77], [4.59, 3.351, 7.308], [6.854, 9.264, 1.693], [9.624, 0.38, 6.209], [9.625, 7.119, 2.179], [6.191, 6.122, 5.81]]}}, "run_times": ["melt and quench on the learned potential PET-MAD-S 1.6, 3 runs (96 to 99 atoms): 2,203 to 3,297 s each on 16 vCPUs (AMD EPYC, Intel Xeon).", "melt and quench on the learned potential PET-MAD-S 1.6, 2 runs (96 atoms): 10,281 to 11,883 s each on 4 vCPUs (AMD EPYC).", "r²SCAN response to a field in our DFT code, 4 runs (96 to 99 atoms): 30 to 33 s each on one H100."]}